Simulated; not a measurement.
{"formula": "InSb3", "space_group": "Amm2", "property": "optical response and colour of a metal", "method": {"name": "r²SCAN+rVV10", "program": "dft", "known_error": "In our tests on 21 metals, its reflectance near 633 nm missed the measured one by 4 percentage points in the median, but by 19 to 28 in copper, TiN and AuAl₂, and in an earlier test by 38 in VN."}, "notes": ["The spectrum is that of independent particles, without local fields or spin–orbit coupling. The free electrons' damping isn't calculated, but taken as 0.1 eV. The transitions between bands are smeared by 0.1 eV, and their lifetimes, which would smooth peaks and dips, are left out.", "A reflectance is a flat surface's at normal incidence, and the colour is that of its mirror reflection in daylight. They and ε are means over polarisations. The film is free-standing and has that mean ε, and the sunlight is AM1.5G. The sphere is far smaller than the wavelength, and a value for a range is a mean over photon energy. The dip is the lowest clear local minimum from 390 to 750 nm, and its place is only rough.", "The lowest plasmon is taken as the first energy at which ε₁ rises through zero with an ε₂ under 2, or under 5 if that zero is sharp. The strongest peak of energy loss can lie far higher. Over 8 eV ε₁ often grazes zero, so the plasmon can be many eV wide, and another zero could have counted. Its energy hasn't been tested against measurement."], "values": {"unscreened_plasma_energy_of_free_electrons_eV": 4.98, "least_unscreened_plasma_energy_over_polarisations_eV": 2.77, "polarisation_of_plasmon_and_onset": "along a", "lowest_plasmon_eV": 14.36, "interband_onset_eV": null, "reflectance_percent": {"450 nm": 72, "550 nm": 71, "633 nm": 69, "650 nm": 68}, "permittivity_at_633_nm": {"ε1": -11, "ε2": 30}, "dip_in_reflectance": {"wavelength_nm": 690, "reflectance_percent": 67}, "interband_ε2": {"0.5 eV": 108, "0.75 eV": 61, "1 eV": 46, "1.25 eV": 36, "1.5 eV": 38, "2 eV": 29, "3 eV": 13, "5 eV": 6.5}, "plasmonic_quality_−ε1/ε2_at_633_nm": 0.35, "colour_CIELAB": {"L*": 87, "a*": 0, "b*": -1, "C*": 1}, "sunlight_absorbed_by_an_opaque_piece_percent": 30, "daylight_through_a_10_nm_film_percent": 16, "width_of_hyperbolic_range_eV": 0.41, "absorption_of_a_small_sphere_in_water_um2_per_um3": {"400 to 700 nm": 8.7, "700 to 1350 nm": 2.7}, "mean_interband_ε2_from_800_to_2500_nm": 52}, "structure": {"cell": {"a": 6.012, "b": 6.025, "c": 6.515}, "sites": [["In", "2a", 0, 0, 0], ["Sb", "2a", 0, 0, 0.4454], ["Sb", "2b", 0.5, 0, 0.4939], ["Sb", "2b", 0.5, 0, 0.9285]], "relaxed_in": "r²SCAN+rVV10", "starting_structure": "a calculated one from the Alexandria database"}, "ground_state": {"method": "r²SCAN+rVV10", "program": "dft", "energy_above_hull_meV_per_atom": 81, "magnetic_order": "none"}, "notes_on_the_results": {"notes": ["The free electrons' plasma energy is 4.98 eV (6.8 along a, 4.5 along b and 2.8 along c). The plasmon is given for light polarised along a, where the crystal conducts best. With the transitions between bands, the lowest plasmon lies at 14.36 eV, where that polarisation's ε₁ rises through zero and ε₂, with the free electrons' part, is 0.24.", "For light polarised along a, the ε₂ of the transitions between bands is already over 1 at 0.3 eV, the lowest energy that is looked at, so no onset is given. A clear window, in which it stays under 1 just above the plasmon, is looked for only where the plasmon lies under 5 eV.", "At 633 nm, by axis, ε is −25 + 33i along a, −25 + 29i along b and 19 + 29i along c. Depending on the polarisation, it reflects 76% along a, 77% along b and 55% along c, a contrast of 22 points.", "The absorption of a small sphere of it in water has no strong, clear peak between 0.5 and 5 eV, but rises to 80 μm² per μm³ by 5 eV. The sphere's plasmon needs ε₁ near −3.5 and a small ε₂.", "From 0.75 eV to 1.16 eV the crystal is hyperbolic: ε₁ is negative for one polarisation and positive for another, and in both larger in size than ε₂. The loss matters least at 1.06 eV, where ε is −45 + 32i along a, −47 + 80i along b and 23 + 16i along c. Its lower end is set by the positive ε₁, and just beyond it ε is 15 + 16i along c. Its upper end is set by the negative ε₁, and just beyond it ε is −28 + 29i along a.", "The remaining notes are on the crystal's structure and ground state.", "Another structure of this formula, one built by analogy with a form of InP₃, in space group R-3m, lies 6 meV per atom below the crystal."]}, "run_times": {"this_property": ["r²SCAN+rVV10 single point with independent-particle optics (4 atoms, 500 k-points, 63 bands, k·p interpolation between the k-points): 99 s on 4 vCPUs (Intel Xeon)."]}}